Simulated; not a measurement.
{"formula": "BaSi7P10", "space_group": "P1", "property": "point defect", "of": {"defect": "P on Si's site", "site": ["Si", "1a", 0.6651, 0.3833, 0.1722]}, "method": {"name": "r²SCAN supercell at one k-point, searched from several starting structures in PBEsol, corrected for its size, and set against HSE06's band edges", "program": "VASP 6.6.1, with our DFT code for the band edges and the permittivity, and pydefect 0.10.1 for the correction", "known_error": "This sort of defect wasn't checked systematically, but donors' levels deeper than 0.1 eV were 0.4 eV from measured ones on average, and anion vacancies' 0.6 eV; formation energies were 0.5 eV off for Schottky and Frenkel pairs, nearly all in halides, and a like calculation of neutral oxygen vacancies was 0.8 eV off."}, "notes": ["Only the nearest neighbours are listed, so longer bonds may be left out."], "structure": {"cell": {"a": 6.218, "b": 8.157, "c": 8.203, "alpha": 106.8, "beta": 98.75, "gamma": 105.32}, "sites": [["Ba", "1a", -0.002, 0.0011, 0.0004], ["Si", "1a", 0.0407, 0.825, 0.4482], ["Si", "1a", 0.2354, 0.586, 0.0878], ["Si", "1a", 0.4145, 0.2986, 0.7394], ["Si", "1a", 0.4861, 0.6427, 0.5236], ["Si", "1a", 0.5692, 0.0114, 0.3634], ["Si", "1a", 0.6651, 0.3833, 0.1722], ["Si", "1a", 0.9463, 0.4645, 0.6196], ["P", "1a", 0.1008, 0.3566, 0.8182], ["P", "1a", 0.2087, 0.7265, 0.6459], ["P", "1a", 0.2784, 0.092, 0.4575], ["P", "1a", 0.3527, 0.4327, 0.2535], ["P", "1a", 0.4493, 0.8453, 0.0837], ["P", "1a", 0.5436, 0.1678, 0.9136], ["P", "1a", 0.6659, 0.554, 0.7262], ["P", "1a", 0.7554, 0.9069, 0.5576], ["P", "1a", 0.8352, 0.255, 0.3486], ["P", "1a", 0.9178, 0.6393, 0.1659]], "relaxed_in": "r²SCAN", "starting_structure": "a calculated one from the Open Quantum Materials Database"}, "values": {"host_band_gap_eV": 1.38, "stable_charges": [1, -1], "further_charges_may_be_stable": true, "transition_levels": [{"charges": "+1/-1", "above_valence_band_eV": 1.19, "below_conduction_band_eV": 0.19}], "formation_energy_with_fermi_level_at_valence_band_top_eV": {"+1": -0.23, "0": 0.99, "-1": 2.15}, "formation_energy_with_fermi_level_in_mid_gap_eV": 0.46, "growth_for_these_energies": {"favours_the_defect": "most", "chemical_potentials_from_elements_at_0_K_eV": {"P": -0.03, "Si": -0.41}, "in_equilibrium_with": ["solid SiP₂ from the Materials Project", "solid BaP₁₀ from the Materials Project"]}, "opposite_growth": {"chemical_potentials_from_elements_at_0_K_eV": {"P": -0.39, "Si": 0.0}, "in_equilibrium_with": ["elemental Si", "solid BaSiP₂ from Alexandria"], "adds_to_formation_energy_eV": 0.78}, "capture_of_a_carrier": {"charge_before": -1, "captures": "hole", "zero_phonon_line_eV": 1.16, "relaxation_energy_eV": 0.24, "mean_phonon_energy_meV": 32, "huang_rhys_factor": 7.4, "classical_barrier_to_nonradiative_capture_eV": 0.89, "emission_peak_if_radiative_eV": 0.92, "emission_width_at_300_K_eV": 0.28}}, "ground_state": {"method": "r²SCAN", "program": "our DFT code", "energy_above_hull_meV_per_atom": 0, "magnetic_order": "none"}, "notes_on_the_results": {"notes": ["Charges from +1 to −1 were calculated, in a supercell of 54 atoms whose images lie 9.6 Å apart. There, at one mean-value k-point, away from Γ, VASP relaxed 13 defect structures with PBEsol, and then, with r²SCAN, the best at each charge that the defect held. A relaxation stops, often at its first step in the second functional, once it is predicted to gain under 4 meV more in the first or 8 meV in the second, and that gain is counted. One that runs out of steps may have up to 50 meV left. The size correction (after Kumagai and Oba) uses a static permittivity of 13.2 to 14.4 by axis. Of three sites it is on the one that is lowest at a charge of +1, by 0.09 and 0.25 eV in PBEsol. Its other charges were started only there, and on another site its levels may differ. Of the seven sites that Si has, only three were calculated.", "Aligned by the mean electrostatic potential, HSE06's valence-band top lies 0.29 eV below r²SCAN's, and its conduction-band bottom 0.09 eV above r²SCAN's, whose gap is 1.00 eV with the supercell's settings. Unless it is said below, a deep level stays put while those edges move, so its depth changes by that edge's shift.", "The level (+1/−1) takes more than one electron at once, but there the charge 0 lies 0.03 eV higher, so near that a negative U isn't shown.", "At a charge of +1, it has 4 P at 2.14 to 2.26 Å, where Si had 4 P at 2.19 to 2.30 Å. At a charge of −1, it has 4 P at 2.17 to 2.45 Å, where Si had 4 P at 2.19 to 2.30 Å, and lies 0.3 Å off the site.", "At a charge of −1 the defect can capture a hole from the valence-band top, which frees 1.16 eV. The atoms then move, by 2.6 amu^½ Å in mass-weighted distance, and give 0.24 eV to phonons, so the emission peaks at 0.92 eV. Of that relaxation, 0.04 eV is the correction for the cell's size, mostly for the ions' polarisation beyond it. The motion and its forces are only those within the cell. By the forces that set off that motion, the phonons' mean energy is 32 meV, and so the Huang–Rhys factor is 7.4. That makes the band 0.21 eV wide at half its height in the cold, and 0.28 eV at 300 K. The two states' parabolas cross 0.89 eV up, which is the classical barrier to capture without light. Any error in HSE06's gap passes into these energies. This capture is at the level (0/−1), 1.16 eV above the valence-band top and 0.22 eV below the conduction-band bottom. That isn't among the levels above, since the state at a charge of 0 misses being stable by 0.03 eV where it comes nearest. In that state, with one unpaired electron and 61% of the atoms' spin on three P, it has 4 P at 2.15 to 2.32 Å, where Si had 4 P at 2.19 to 2.30 Å. Stiff modes rule the phonons' mean energy, so the Huang–Rhys factor is a lower bound. In our tests in GaN, this method's emission peaks were 0.15 to 0.9 eV too low.", "With the Fermi level less than 0.23 eV above the valence-band top its energy is below zero, so it would form until it had pushed the Fermi level back.", "The remaining notes are on the crystal's structure and ground state.", "At its size, the gap in r²SCAN is typically 20 to 40% too narrow, by our tests, and can be under half the real one."]}, "run_times": {"this_property": ["Our DFT code, r²SCAN single point (18 atoms, 36 k-points): 16 s on 4 vCPUs (AMD EPYC).", "Our DFT code, HSE06 single point with band energies (18 atoms, 45 k-points, bands at 5 k-points): 11 min on 32 vCPUs (AMD EPYC).", "Our DFT code, r²SCAN single point with band energies (18 atoms, 60 k-points, bands at 4 k-points): 9 s on 16 vCPUs (AMD EPYC).", "Our DFT code, r²SCAN DFPT Γ-point phonons, permittivity and Born charges with their ground state (18 atoms, 80 k-points, further k-points of its own for the field's response): 3.5 min on 16 vCPUs (AMD EPYC).", "pydefect, finite-size charge corrections, 13 runs: 1 to 4 s each on 4 vCPUs, summing to 31 s.", "Its runs, timed or not, include those on the perfect crystal, and any on an element, but not those behind its hull of competing phases."]}}